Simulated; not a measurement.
{"formula": "Cs2TiSnO4", "space_group": "Pmmn", "property": "electric field gradients and quadrupole couplings", "method": {"name": "r²SCAN", "program": "dft", "known_error": "In our tests on 74 crystals, 83 quadrupole couplings of various elements lay typically 10% from the measured ones, and within 25% four times in five, though small ones can be far off."}, "notes": ["The gradients are for atoms at rest. Vzz is the tensor's principal value of largest size. A coupling is the size of eQVzz/h, for the isotope's tabulated quadrupole moment Q (Stone, IAEA, INDC(NDS)-0833, 2021). A site's number counts its element's sites in the structure's order.", "Spin–orbit coupling is left out, which can move the gradients at and beside Sn. In our tests it moved some heavy elements' by next to nothing, and Bi's in Bi₂Se₃ by over half.", "The remaining notes are on the crystal's structure and ground state.", "In a wide-gap oxide of Ti, V, Nb, Ta, Mo or W, the gap in r²SCAN is typically 0 to 15% below the measured edge of absorption, by our tests."], "values": {"sites": {"Cs": {"Vzz_1e21_V_per_m2": 11.8, "asymmetry": 0.3, "isotope": "133Cs", "quadrupole_coupling_size_MHz": 0.977, "highest_NQR_line_MHz": 0.207}, "Ti": {"Vzz_1e21_V_per_m2": -3.96, "asymmetry": 0.3, "Vzz_axis": "along b", "isotope": "49Ti", "quadrupole_coupling_size_MHz": 23.6, "highest_NQR_line_MHz": 5.02}, "Sn": {"Vzz_1e21_V_per_m2": -26.5, "asymmetry": 0.78}, "O1": {"Vzz_1e21_V_per_m2": 2.68, "asymmetry": 0.56, "isotope": "17O", "quadrupole_coupling_size_MHz": 1.66, "highest_NQR_line_MHz": 0.472}, "O2": {"Vzz_1e21_V_per_m2": 5.61, "asymmetry": 0.39, "isotope": "17O", "quadrupole_coupling_size_MHz": 3.47, "highest_NQR_line_MHz": 1.01}}}, "structure": {"origin_choice": 2, "cell": {"a": 6.148, "b": 8, "c": 6.963}, "sites": [["Cs", "4e", 0.25, 0.512, 0.2079], ["Ti", "2a", 0.25, 0.25, 0.6227], ["Sn", "2b", 0.25, 0.75, 0.7224], ["O", "4e", 0.25, 0.0621, 0.7616], ["O", "4f", 0.5021, 0.25, 0.4731]], "relaxed_in": "r²SCAN", "starting_structure": "a calculated one from the Alexandria database"}, "ground_state": {"method": "r²SCAN", "program": "dft", "energy_above_hull_meV_per_atom": 59, "magnetic_order": "none"}, "run_times": {"this_property": ["r²SCAN single point with electric field gradients (16 atoms, 120 k-points): 15 s on 4 vCPUs (AMD EPYC)."]}}